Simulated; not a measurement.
{"formula": "FeGe", "space_group": "P6/mmm", "property": "lattice thermal conductivity", "of": {"temperature_K": 300}, "method": {"name": "the phonons' Boltzmann equation with three-phonon, four-phonon and isotope scattering but none by electrons or spins, and wave-like tunnelling between branches, on forces from r²SCAN", "program": "The DFT code, phono3py 4.13 and FourPhonon 1.3, with our own scripts for the force constants", "known_error": "In our test on six metals, against the lattice's part in published calculations that have the electrons' scattering, three came within 15% and three were about 2 to 4 times too high, and four carbides and nitrides that we checked for their high values were 4 to 9 times too high."}, "notes": ["The conductivity is a mean over directions, for the perfect lattice as it is at 0 K, whether or not that survives to this temperature.", "The force constants were fitted to the forces in 48 randomly displaced supercells, without the long-range forces of Born charges, which need a gap.", "The forces are those of the antiferromagnetic state that was calculated, at 0 K. Heat that the spins carry is left out, and so is their scattering of phonons. That scattering would lower the lattice's part, above all where the spins are disordered.", "In r²SCAN the crystal has no gap, or one of under 0.1 eV. Heat that electrons carry, which is most of a good metal's, is left out, and so is their scattering of phonons. In our test, InAs, InSb and black phosphorus, whose calculated gaps are under 0.1 eV, came within 13% of their measured conductivities. Cu, TiC and θ-TaN came within 15% of the lattice's part in published calculations that have that scattering, but W was 4 times as high. Al was about 2 to 3.5 times as high as published even without it. TiN, HfN, TaC and NbC, which were checked for their high values, were 4 to 9 times as high as published lattice parts.", "The strongest bonds set the cubic forces' share, which says little of a loosely held atom.", "The carriers' medians are weighted by the heat that each mode carries, and that of the free path needn't be the product of the other two. These medians follow whichever modes still carry the heat, so more scattering can raise them.", "Branches are counted from the lowest at each wavevector.", "The phonons' mesh has 1,815 wavevectors, and a listed mode's share of the heat is that of all its equivalent wavevectors together. The modes nearest Γ also stand for the longer waves that the mesh misses, so their shares, and those of the lowest frequencies, depend on the mesh.", "Tunnelling between branches is in the conductivity, and is left out of the shares of the heat and of the medians.", "The grains' walls are taken to scatter every phonon. The values by axis within one grain have the bulk crystal's tunnelling.", "An element's sites are numbered in the order in which the structure lists them.", "The heat capacity and the diffusivity too are the vibrations' alone.", "The supercells' electrons are smeared by 0.2 eV, which weakens any anomaly that comes from the Fermi surface.", "Wavevectors q are in the reciprocal axes of the conventional cell.", "The remaining notes are on the crystal's structure and ground state.", "r²SCAN puts the magnetic metals Cr, Fe and Co too low in energy beside many of their compounds, so one that has been made can seem unstable, most of all where that element is among its competing phases.", "r²SCAN can give a metal moments that are too large, or that the real one lacks, and can choose the wrong order."], "caution": "The crystal's structure or ground state is in some doubt; see the notes after the results.", "values": {"conductivity_W_per_m_K": 8.7, "conductivity_by_axis_W_per_m_K": {"a": 8.2, "b": 8.2, "c": 9.5}, "isotopically_pure_conductivity_W_per_m_K": 9.0, "conductivity_in_100_nm_grains_W_per_m_K": 6.5, "conductivity_by_axis_within_one_100_nm_grain_W_per_m_K": {"a": 6.0, "b": 6.0, "c": 7.3}, "frequency_below_which_heat_is_carried_in_100_nm_grains_cm-1": {"50%": 129, "90%": 233}, "percent_of_heat_by_the_lowest_three_branches_in_100_nm_grains": 47, "lattice_thermal_diffusivity_mm2_per_s": 3.3, "isochoric_heat_capacity_MJ_per_m3_K": 2.62, "heat_carriers": {"median_free_path_nm": 16, "median_speed_km_per_s": 2.7, "median_lifetime_ps": 6.1, "percent_of_heat_capacity_that_carries_half_the_heat": 3.4}, "frequency_below_which_heat_is_carried_cm-1": {"50%": 94, "90%": 219}, "percent_of_heat_by_frequency_cm-1": {"0 to 25": 7, "25 to 50": 21, "50 to 75": 12, "75 to 100": 12, "100 to 125": 7, "125 to 150": 9, "150 to 175": 11, "175 to 200": 5, "200 to 225": 6, "225 to 250": 5, "over 250": 4}, "percent_of_heat_by_branch": {"1": 17, "2": 18, "3": 22, "4": 2, "5": 3, "6": 3, "7 to 18": 34}, "modes_that_carry_the_most_heat": [{"branch": 3, "at": "q = (1/11, 0, 0)", "equivalent_wavevectors": 6, "frequency_cm-1": 39, "speed_km_per_s": 5.4, "lifetime_ps": 36, "percent_of_heat": 3.8}, {"branch": 3, "at": "q = (1/11, 0, 1/15)", "equivalent_wavevectors": 12, "frequency_cm-1": 46, "speed_km_per_s": 5.1, "lifetime_ps": 24, "percent_of_heat": 3.6}, {"branch": 1, "at": "q = (1/11, 0, 0)", "equivalent_wavevectors": 6, "frequency_cm-1": 19, "speed_km_per_s": 2.7, "lifetime_ps": 120, "percent_of_heat": 3.2}, {"branch": 2, "at": "q = (1/11, 0, 1/15)", "equivalent_wavevectors": 12, "frequency_cm-1": 31, "speed_km_per_s": 3.4, "lifetime_ps": 35, "percent_of_heat": 2.4}, {"branch": 1, "at": "q = (1/11, 0, 1/15)", "equivalent_wavevectors": 12, "frequency_cm-1": 27, "speed_km_per_s": 3.0, "lifetime_ps": 46, "percent_of_heat": 2.3}, {"branch": 2, "at": "q = (1/11, 0, 0)", "equivalent_wavevectors": 6, "frequency_cm-1": 23, "speed_km_per_s": 3.1, "lifetime_ps": 58, "percent_of_heat": 2.0}, {"branch": 3, "at": "q = (0, 0, 1/15)", "equivalent_wavevectors": 2, "frequency_cm-1": 32, "speed_km_per_s": 5.8, "lifetime_ps": 51, "percent_of_heat": 1.6}, {"branch": 3, "at": "q = (1/11, 1/11, 1/15)", "equivalent_wavevectors": 12, "frequency_cm-1": 69, "speed_km_per_s": 4.8, "lifetime_ps": 11, "percent_of_heat": 1.2}], "heat_capacity_weighted_anharmonic_linewidth_percent_of_frequency": 1.2, "cubic_forces_at_classical_thermal_displacements_percent_of_harmonic": 16, "four_phonon_percent_of_heat_carrying_phonons_scattering": 8, "tunnelling_percent_of_conductivity": 3}, "structure": {"cell": {"a": 4.986, "c": 4.087}, "sites": [["Fe", "3f", 0.5, 0, 0], ["Ge", "1a", 0, 0, 0], ["Ge", "2d", "1/3", "2/3", 0.5]], "relaxed_in": "r²SCAN", "starting_structure": "a calculated one from the Materials Project"}, "ground_state": {"method": "r²SCAN", "program": "dft", "energy_above_hull_meV_per_atom": 58, "magnetic_order": "antiferromagnetic", "kind_of_order_is_decided_in_this_method": false}, "notes_on_the_results": {"notes": ["The conductivity would be 10% higher without four-phonon scattering, and 2% lower in the relaxation-time approximation.", "Our own correction for the longest sound waves, which phono3py's mesh samples poorly, gives 9% of the conductivity.", "Tunnelling isn't calculated again for the mean values without four-phonon scattering, with one isotope of each element and in grains, but is held at 0.26 W/(m K).", "By the fitted force constants, the lowest optical mode at Γ is 130 cm⁻¹, moving the atoms mostly along c, with 89% of its kinetic energy on Ge (81% on Ge1) and 11% on Fe; and the lowest mode of the waves that double the cell, at L, is 71 cm⁻¹, with 94% of its kinetic energy on Ge (62% on Ge1 and 32% on Ge2).", "A separate calculation of its harmonic spectrum, by frozen waves, found no imaginary mode at its own wavevectors.", "The remaining notes are on the crystal's structure and ground state.", "The magnetic order is undecided, since the lowest states are too close to rank with confidence."]}, "run_times": {"this_property": ["Drawing of randomly displaced supercells: 2 s on 4 vCPUs (AMD EPYC).", "r²SCAN single point, 52 runs (spin-polarised): from 42 s (36 atoms, 3×3×3 k-mesh) to 4.4 min (60 atoms, 48 k-points) on 16 vCPUs (AMD EPYC), summing to 84 min.", "phono3py and FourPhonon, phonon Boltzmann transport with three-phonon scattering and randomly sampled four-phonon processes, after a fit of force constants to given forces (6 atoms, 1,815 three-phonon q-points): 2.7 min on 16 vCPUs (AMD EPYC).", "Together these used 23 vCPU-hours."]}}